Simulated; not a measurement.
{"formula": "CaGa2O(BO3)2", "space_group": "R32", "property": "second-order optical susceptibility", "method": {"name": "r²SCAN perturbation theory to third order, for the electrons at low frequency with the ions held", "program": "The DFT code, with our own scripts for the figures over directions", "known_error": "In our tests on 17 crystals with gaps over 1.5 eV in r²SCAN, a main entry was typically 15% from the one measured with infrared light and at worst 3 times it, in NaNO₂, and small entries were far rougher."}, "notes": ["The response has local fields but no excitons, and keeps r²SCAN's own gap, which is about 4.6 eV on its k-mesh, though a mesh can miss the band edges.", "d is half of χ⁽²⁾, in Voigt's notation with x along a and z along c. Symmetry, and Kleinman's at low frequency, gives the entries that aren't listed, and all change sign in the inverted crystal.", "A powder's d is Kurtz and Perry's root mean square over orientations, which ignores phase matching. The largest d is a size, without its sign.", "Miller's ratio is the powder's d over the cube of the mean linear susceptibility.", "The remaining notes are on the crystal's structure and ground state.", "The gap in r²SCAN is typically 20 to 30% too narrow, by our tests."], "caution": "Some of these results are doubtful; see the notes after them.", "structure": {"cell": {"a": 4.85, "c": 24.282}, "sites": [["Ca", "3a", 0, 0, 0], ["Ga", "6c", 0, 0, 0.4282], ["B", "6c", 0, 0, 0.2688], ["O", "3b", 0, 0, 0.5], ["O", "18f", 0.0198, 0.2923, 0.2708]], "relaxed_in": "r²SCAN", "starting_structure": "a calculated one, made by putting other elements into a structure from the Materials Project or the Crystallography Open Database and relaxing it with the learned potential PET-OMat"}, "values": {"powder_d_pm_per_V": 1.27, "largest_d_with_pump_and_harmonic_polarised_alike_pm_per_V": 1.85, "light_polarised_for_that_d": "along a", "d_pm_per_V": {"d11": 1.85}, "refractive_indices_for_light_polarised": {"across c": 1.621, "along c": 1.578}, "miller_ratio_pm_per_V": 0.322}, "ground_state": {"method": "r²SCAN", "program": "dft", "energy_above_hull_meV_per_atom": 47, "magnetic_order": "none"}, "notes_on_the_results": {"notes": ["A vibration at Γ is imaginary, at 57i cm⁻¹, so in r²SCAN the crystal would distort, unless zero-point motion or heat holds it. The values are for the structure as it stands."]}, "run_times": {"this_property": ["r²SCAN DFPT Raman tensors and χ⁽²⁾ with their ground state (12 atoms, 4×4×4 k-mesh, further k-points of its own for the field's response): 49 s on 16 vCPUs (Intel Xeon)."]}}